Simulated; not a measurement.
{"formula": "LiCuU2O2Se2", "space_group": "P-4m2", "property": "electric field gradients and quadrupole couplings", "method": {"name": "r²SCAN", "program": "dft", "known_error": "In our tests on 74 crystals, none a known magnet or with a U, 83 quadrupole couplings lay typically 10% from the measured ones, but small ones can be far off, and in four salts with nearly degenerate d orbitals Fe's Mössbauer splittings were mostly 1.6 to 3 times too large."}, "notes": ["The gradients are for atoms at rest. Vzz is the tensor's principal value of largest size. A coupling is the size of eQVzz/h, for the isotope's tabulated quadrupole moment Q (Stone, IAEA, INDC(NDS)-0833, 2021). A site's number counts its element's sites in the structure's order.", "Spin–orbit coupling is left out, which can move the gradients at and beside U. In our tests it moved some heavy elements' by next to nothing, and Bi's in Bi₂Se₃ by over half.", "The remaining notes are on the crystal's structure and ground state.", "A partly filled 5f shell has several states in r²SCAN, and a calculation can end in one that is up to 0.1 eV per atom above the lowest, with another gap and another ranking of the magnetic orders.", "The ground state's moments on uranium are the spins alone, without the orbital moments that spin–orbit coupling brings. The real moments on uranium, and their order, may be quite different, or they may vanish.", "r²SCAN puts the filled 5f levels of uranium too high and the empty ones too low, so the real gap may be much wider than r²SCAN's.", "With spin–orbit coupling a gap in r²SCAN is usually too narrow, so it needn't be nearer the real one than the gap without.", "r²SCAN can choose the wrong magnetic order, or give one to a crystal that really has none."], "caution": "Some of these results are doubtful; see the notes after them.", "values": {"sites": {"Li": {"Vzz_1e21_V_per_m2": 0.0}, "Cu": {"Vzz_1e21_V_per_m2": -0.54, "asymmetry": 0.02, "Vzz_axis": "along c", "isotope": "63Cu", "quadrupole_coupling_size_MHz": 2.88, "highest_NQR_line_MHz": 1.44}, "U": {"Vzz_1e21_V_per_m2": null}, "O1": {"Vzz_1e21_V_per_m2": 0.44, "asymmetry": 0.21, "isotope": "17O", "quadrupole_coupling_size_MHz": 0.271, "highest_NQR_line_MHz": 0.081}, "O2": {"Vzz_1e21_V_per_m2": 0.5, "asymmetry": 0.0, "isotope": "17O", "quadrupole_coupling_size_MHz": 0.31, "highest_NQR_line_MHz": 0.093}, "Se": {"Vzz_1e21_V_per_m2": -7.49, "asymmetry": 0.84}}}, "structure": {"cell": {"a": 3.971, "c": 8.787}, "sites": [["Li", "1a", 0, 0, 0], ["Cu", "1b", 0.5, 0.5, 0], ["U", "2g", 0, 0.5, 0.3553], ["O", "1c", 0.5, 0.5, 0.5], ["O", "1d", 0, 0, 0.5], ["Se", "2g", 0, 0.5, 0.8273]], "relaxed_in": "r²SCAN", "starting_structure": "a calculated one from the Open Quantum Materials Database"}, "ground_state": {"method": "r²SCAN", "program": "dft", "energy_above_hull_meV_per_atom": 123, "magnetic_order": "antiferromagnetic"}, "notes_on_the_results": {"notes": ["In 10²¹ V/m², Vzz comes out as +19.6 (asymmetry 0.19) at U. That isn't given as a value, since the f shell may be partly filled, and this calculation can't be relied on for which of its orbitals are filled.", "By Löwdin's projections, Cu's d orbitals hold 9.84 electrons, and dxy + dx²−y² − (dxz + dyz)/2 − dz² is +0.01, with z along the axis of Vzz. These counts move charge from anions to cations, so they compare only between sites with like neighbours, and to about 0.03 electron. A positive imbalance makes Vzz more positive, but uneven p orbitals, which aren't counted, often outweigh it.", "At Li, Vzz is under 0.005 in size, and is counted as zero.", "The gradients are those of the magnetic state, whose order, uneven filling of the orbitals or slight distortion can give a site a gradient or an asymmetry that the structure's symmetry forbids. Where it makes a site's atoms differ, the largest is given. Vzz runs from +0.46 to +0.50 at O2. An NQR line leaves out the hyperfine field of that order, which would split it.", "Where the asymmetry is near 1, Vzz's sign and axis say little.", "The remaining notes are on the crystal's structure and ground state.", "The ground state's band edges weren't searched for again with spin–orbit coupling, so its gap with that may be too wide."]}, "run_times": {"this_property": ["r²SCAN single point with electric field gradients (32 atoms, 96 k-points, spin-polarised): 3.2 min on 16 vCPUs (Intel Xeon).", "r²SCAN single point (32 atoms, 96 k-points, spin-polarised): 2.9 min on 16 vCPUs (Intel Xeon).", "Together these used 98 vCPU-minutes."]}}